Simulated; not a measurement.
{"material": "SrTiO₃/KTaO₃ on K₀.₅Ag₀.₅Ta₀.₂₅Sb₀.₇₅O₃(001)", "family": "junctions of perovskite oxides", "design": {"substrate": "K0.5Ag0.5Ta0.25Sb0.75O3", "face": "001", "first": "SrTiO3", "second": "KTaO3"}, "junction": "SrTiO₃/KTaO₃ on K₀.₅Ag₀.₅Ta₀.₂₅Sb₀.₇₅O₃(001)", "structure": "perovskite", "substrate": "K₀.₅Ag₀.₅Ta₀.₂₅Sb₀.₇₅O₃", "face": "(001)", "method": {"program": "dft", "version": "0.2.0 for most permittivities and relaxations of superlattices", "settings": "PAW at 520 eV. Each layer is relaxed in r²SCAN as a strained bulk crystal. Its band edges are those of a dielectric-dependent hybrid, which is PBE0 with its share of exact exchange set once to the inverse of the layer's electronic permittivity in r²SCAN. r²SCAN adds the shifts from a finer k-mesh and from spin–orbit coupling. The potentials at the atoms of an r²SCAN superlattice line up the two layers, whose middles are held while the interfaces relax, and the barriers are the mean of its two interfaces'."}, "check_against_measurements": {"summary": "The barrier for holes was compared with five measured junctions (Schafranek et al., 2011; Treske et al., 2015; Baniecki et al., 2017; Kim et al., 2019; Hoffmann et al., 2026), which are too few for a verdict. Two of the five are photoemission values that their authors think 0.3 and 0.4 eV too small, and two more junctions were left out since laboratories disagree. Its mean error was 0.58 eV in a value, more than the measured values' mean size of 0.34 eV, and 0.43 eV in a change between two junctions, which beats predicting no change (0.73 eV) only through one of the five. Two barriers calculated as 1.1 eV were measured as 0.16 and 0.30 eV, and one calculated as −0.54 eV as 0.15 eV. HSE06, which hadn't been chosen beforehand, did better on the same five, with 0.37 eV in a value and 0.16 eV in a change. The barrier for electrons did worse than predicting no change, with a mean error of 1.2 eV on six junctions, whose values were derived from valence offsets and gaps, or from tunnelling fits that their authors call underestimates (Kim et al., 2017 and 2019; Cho et al., 2021). Alloys and the gaps are unchecked.", "properties": {"barrier for holes": {"bar": "missed, with too few cases, an error in a change of 0.43 eV, against a bar of 0.35 and 0.73 for predicting no change, and an error in a value of 0.58 eV, against a bar of 0.17", "least_change_taken_as_resolved": "0.75 eV"}}, "failed": {"barrier for electrons": "an error in a change of 0.83 eV, against a bar of 0.13 and 0.27 for predicting no change"}}, "warnings": "An alloy is one small ordered cell, the interfaces are undoped, and the atoms don't vibrate. Whether a layer could be grown, or would relax its strain, separate or take another structure, is untested. Each bulk layer keeps a centre of inversion, so a ferroelectric is calculated unpolarised. The superlattice's free planes can polarise. In five junctions with a titanate, barring their moves in the plane changed the r²SCAN line-up by up to 0.05 eV. Relaxed in the DFT code's r²SCAN, eleven alloys' lattice constants lay from 0.1% below to 0.8% above the interpolated ones, so an alloy's strains can be out by that much. Two B cations in equal amounts are in rock-salt order, whose gap may be far from a random alloy's. The layers share an AO plane at one interface and a BO₂ plane at the other, and the barriers are the mean of the two. Those planes leave no charge even where the cations' valences differ, so any electron gas is left out.", "definitions": "The barrier for electrons is the second layer's conduction edge less the first's, and that for holes is the first's valence edge less the second's. Of the four methods, the last is the result, and the only one that the check against measurements speaks of. The substrate only sets the lattice in the plane. Strain is positive under tension, against a lattice that in an alloy is interpolated linearly between calculated ones.", "barriers_from_the_first_layer_into_the_second_eV": {"r²SCAN": {"electrons": 0.088, "holes": 0.285}, "HSE06": {"electrons": -0.044, "holes": 0.298}, "dielectric-dependent hybrid": {"electrons": 0.08, "holes": 0.449}, "that hybrid with spin–orbit coupling": {"electrons": -0.06, "holes": 0.454}}, "calculated_alignment": "between straddling and staggered, as one barrier is under 0.1 eV", "layers": [{"material": "SrTiO₃", "is_an_ordered_model_of_an_alloy": false, "strains_along_the_cell_vectors_in_the_plane_percent": [0.87, 0.87], "principal_strains_in_the_plane_percent": [0.87, 0.87], "strain_along_the_growth_percent": -0.6, "mean_bonds_A": {"Ti–O": 1.963}, "mean_B_O_B_angles_degrees": {"in the plane": 174.6, "across the plane": 172.1}, "electronic_permittivity_r2scan": 5.66, "share_of_exact_exchange": 0.177, "orbitals_of_the_edges_r2scan": {"valence": {"O 2p": 0.995, "Ti 3d": 0.005}, "conduction": {"O 2p": 0.006, "Ti 3d": 0.993}}, "gap_eV": {"r²SCAN": 2.287, "HSE06": 3.363, "dielectric-dependent hybrid": 3.439, "that hybrid with spin–orbit coupling": 3.428}, "structure_before_relaxing_A": {"symbols": ["O", "O", "O", "O", "O", "O", "O", "O", "O", "O", "O", "O", "Ti", "Ti", "Ti", "Ti", "Sr", "Sr", "Sr", "Sr"], "cell": [[5.572, 0.0, 0.0], [0.0, 5.572, 0.0], [0.0, 0.0, 7.771552]], "positions": [[1.2537, 1.5323, -0.194292], [4.0397, 1.2537, 0.194292], [1.5323, 4.3183, -0.194292], [4.3183, 4.0397, 0.194292], [0.278596, 0.0, 1.942888], [2.507404, 2.786, 1.942888], [1.2537, 1.5323, 4.080068], [4.0397, 1.2537, 3.691484], [1.5323, 4.3183, 4.080068], [4.3183, 4.0397, 3.691484], [-0.278596, 0.0, 5.828664], [3.064596, 2.786, 5.828664], [0.0, 0.0, 0.0], [2.786, 2.786, 0.0], [0.0, 0.0, 3.885776], [2.786, 2.786, 3.885776], [2.786, 0.0, 1.942888], [0.0, 2.786, 1.942888], [2.786, 0.0, 5.828664], [0.0, 2.786, 5.828664]]}, "structure_after_relaxing_A": {"symbols": ["O", "O", "O", "O", "O", "O", "O", "O", "O", "O", "O", "O", "Ti", "Ti", "Ti", "Ti", "Sr", "Sr", "Sr", "Sr"], "cell": [[5.572, 0.0, 0.0], [0.0, 5.572, 0.0], [0.0, 0.0, 7.765062]], "positions": [[1.392455, 1.393543, 7.671419], [4.178455, 1.392457, 0.093644], [1.393545, 4.179543, 7.671419], [4.179545, 4.178457, 0.093644], [0.134286, 6.6e-05, 1.941266], [2.651714, 2.786066, 1.941266], [1.392455, 1.393543, 3.976175], [4.178455, 1.392457, 3.788888], [1.393545, 4.179543, 3.976175], [4.179545, 4.178457, 3.788888], [5.437714, -6.6e-05, 5.823797], [2.920286, 2.785934, 5.823797], [0.0, 0.0, -0.0], [2.786, 2.786, -0.0], [0.0, 0.0, 3.882531], [2.786, 2.786, 3.882531], [2.785468, -0.000188, 1.941266], [0.000532, 2.785812, 1.941266], [2.786532, 0.000188, 5.823797], [-0.000532, 2.786188, 5.823797]]}}, {"material": "KTaO₃", "is_an_ordered_model_of_an_alloy": false, "strains_along_the_cell_vectors_in_the_plane_percent": [-1.26, -1.26], "principal_strains_in_the_plane_percent": [-1.26, -1.26], "strain_along_the_growth_percent": 0.46, "mean_bonds_A": {"Ta–O": 1.981}, "mean_B_O_B_angles_degrees": {"in the plane": 179.9, "across the plane": 180.0}, "electronic_permittivity_r2scan": 4.88, "share_of_exact_exchange": 0.205, "orbitals_of_the_edges_r2scan": {"valence": {"O 2p": 1.0}, "conduction": {"Ta 5d": 1.0}}, "gap_eV": {"r²SCAN": 2.66, "HSE06": 3.617, "dielectric-dependent hybrid": 3.968, "that hybrid with spin–orbit coupling": 3.822}, "structure_before_relaxing_A": {"symbols": ["O", "O", "O", "O", "O", "O", "O", "O", "O", "O", "O", "O", "Ta", "Ta", "Ta", "Ta", "K", "K", "K", "K"], "cell": [[5.572, 0.0, 0.0], [0.0, 5.572, 0.0], [0.0, 0.0, 8.040855]], "positions": [[1.2537, 1.5323, -0.201032], [4.0397, 1.2537, 0.201032], [1.5323, 4.3183, -0.201032], [4.3183, 4.0397, 0.201032], [0.278586, 0.0, 2.010214], [2.507414, 2.786, 2.010214], [1.2537, 1.5323, 4.221459], [4.0397, 1.2537, 3.819396], [1.5323, 4.3183, 4.221459], [4.3183, 4.0397, 3.819396], [-0.278586, 0.0, 6.030642], [3.064586, 2.786, 6.030642], [0.0, 0.0, 0.0], [2.786, 2.786, 0.0], [0.0, 0.0, 4.020428], [2.786, 2.786, 4.020428], [2.786, 0.0, 2.010214], [0.0, 2.786, 2.010214], [2.786, 0.0, 6.030642], [0.0, 2.786, 6.030642]]}, "structure_after_relaxing_A": {"symbols": ["O", "O", "O", "O", "O", "O", "O", "O", "O", "O", "O", "O", "Ta", "Ta", "Ta", "Ta", "K", "K", "K", "K"], "cell": [[5.572, 0.0, 0.0], [0.0, 5.572, 0.0], [0.0, 0.0, 8.017051]], "positions": [[1.392053, 1.393936, 8.016425], [4.178053, 1.392064, 0.000626], [1.393947, 4.179936, 8.016425], [4.179947, 4.178064, 0.000626], [0.000678, 0.000181, 2.004263], [2.785322, 2.786181, 2.004263], [1.392053, 1.393936, 4.009151], [4.178053, 1.392064, 4.0079], [1.393947, 4.179936, 4.009151], [4.179947, 4.178064, 4.0079], [5.571322, -0.000181, 6.012788], [2.786678, 2.785819, 6.012788], [0.0, 0.0, 0.0], [2.786, 2.786, 0.0], [0.0, 0.0, 4.008526], [2.786, 2.786, 4.008526], [2.785961, -7.3e-05, 2.004263], [3.9e-05, 2.785927, 2.004263], [2.786039, 7.3e-05, 6.012788], [-3.9e-05, 2.786073, 6.012788]]}}], "superlattice": {"thicknesses_A": {"KTaO₃": 22.0, "SrTiO₃": 25.2}, "atoms_held": [1, 3, 6, 8, 11, 14, 17, 20, 23, 26, 29, 31, 34, 36, 39, 42, 45, 48, 51, 53, 56, 59, 63, 66, 70, 73, 76, 79, 82, 85, 89, 92, 95, 98, 102, 105, 108, 111, 115, 118], "structure_before_relaxing_A": {"symbols": ["O", "O", "O", "O", "O", "O", "O", "O", "O", "O", "O", "O", "O", "O", "O", "O", "O", "O", "O", "O", "O", "O", "O", "O", "O", "O", "O", "O", "O", "O", "O", "O", "O", "Ta", "Ta", "Ta", "Ta", "Ta", "Ta", "Ta", "Ta", "Ta", "Ta", "Ta", "K", "K", "K", "K", "K", "K", "K", "K", "K", "K", "K", "O", "O", "O", "O", "O", "O", "O", "O", "O", "O", "O", "O", "O", "O", "O", "O", "O", "O", "O", "O", "O", "O", "O", "O", "O", "O", "O", "O", "O", "O", "O", "O", "O", "O", "O", "O", "O", "O", "O", "Ti", "Ti", "Ti", "Ti", "Ti", "Ti", "Ti", "Ti", "Ti", "Ti", "Ti", "Ti", "Ti", "Sr", "Sr", "Sr", "Sr", "Sr", "Sr", "Sr", "Sr", "Sr", "Sr", "Sr", "Sr", "Sr"], "cell": [[5.572, 0.0, 0.0], [0.0, 5.572, 0.0], [0.0, 0.0, 47.283342]], "positions": [[1.392053, 1.393936, 47.282716], [1.392053, 1.393936, 8.016425], [1.392053, 1.393936, 16.033476], [4.178053, 1.392064, 8.017677], [4.178053, 1.392064, 16.034728], [1.393947, 4.179936, 47.282716], [1.393947, 4.179936, 8.016425], [1.393947, 4.179936, 16.033476], [4.179947, 4.178064, 8.017677], [4.179947, 4.178064, 16.034728], [0.000678, 0.000181, 2.004263], [0.000678, 0.000181, 10.021314], [0.000678, 0.000181, 18.038365], [2.785322, 2.786181, 2.004263], [2.785322, 2.786181, 10.021314], [2.785322, 2.786181, 18.038365], [1.392053, 1.393936, 4.009151], [1.392053, 1.393936, 12.026202], [1.392053, 1.393936, 20.043253], [4.178053, 1.392064, 4.0079], [4.178053, 1.392064, 12.024951], [4.178053, 1.392064, 20.042002], [1.393947, 4.179936, 4.009151], [1.393947, 4.179936, 12.026202], [1.393947, 4.179936, 20.043253], [4.179947, 4.178064, 4.0079], [4.179947, 4.178064, 12.024951], [4.179947, 4.178064, 20.042002], [5.571322, 5.571819, 6.012788], [5.571322, 5.571819, 14.029839], [2.786678, 2.785819, 6.012788], [2.786678, 2.785819, 14.029839], [2.786678, 2.785819, 22.04689], [-0.0, 0.0, -0.0], [-0.0, 0.0, 8.017051], [-0.0, 0.0, 16.034102], [2.786, 2.786, 8.017051], [2.786, 2.786, 16.034102], [-0.0, 0.0, 4.008526], [-0.0, 0.0, 12.025577], [-0.0, 0.0, 20.042628], [2.786, 2.786, 4.008526], [2.786, 2.786, 12.025577], [2.786, 2.786, 20.042628], [2.785961, 5.571927, 2.004263], [2.785961, 5.571927, 10.021314], [2.785961, 5.571927, 18.038365], [3.9e-05, 2.785927, 2.004263], [3.9e-05, 2.785927, 10.021314], [3.9e-05, 2.785927, 18.038365], [2.786039, 7.3e-05, 6.012788], [2.786039, 7.3e-05, 14.029839], [5.571961, 2.786073, 6.012788], [5.571961, 2.786073, 14.029839], [5.571961, 2.786073, 22.04689], [1.392455, 1.393543, 23.894512], [1.392455, 1.393543, 31.659574], [1.392455, 1.393543, 39.424636], [4.178455, 1.392457, 24.081799], [4.178455, 1.392457, 31.846861], [4.178455, 1.392457, 39.611923], [4.178455, 1.392457, 0.093644], [1.393545, 4.179543, 23.894512], [1.393545, 4.179543, 31.659574], [1.393545, 4.179543, 39.424636], [4.179545, 4.178457, 24.081799], [4.179545, 4.178457, 31.846861], [4.179545, 4.178457, 39.611923], [4.179545, 4.178457, 0.093644], [0.134286, 6.6e-05, 25.929421], [0.134286, 6.6e-05, 33.694483], [0.134286, 6.6e-05, 41.459545], [2.651714, 2.786066, 25.929421], [2.651714, 2.786066, 33.694483], [2.651714, 2.786066, 41.459545], [1.392455, 1.393543, 27.96433], [1.392455, 1.393543, 35.729392], [1.392455, 1.393543, 43.494454], [4.178455, 1.392457, 27.777043], [4.178455, 1.392457, 35.542105], [4.178455, 1.392457, 43.307167], [1.393545, 4.179543, 27.96433], [1.393545, 4.179543, 35.729392], [1.393545, 4.179543, 43.494454], [4.179545, 4.178457, 27.777043], [4.179545, 4.178457, 35.542105], [4.179545, 4.178457, 43.307167], [5.437714, 5.571934, 22.04689], [5.437714, 5.571934, 29.811952], [5.437714, 5.571934, 37.577014], [5.437714, 5.571934, 45.342076], [2.920286, 2.785934, 29.811952], [2.920286, 2.785934, 37.577014], [2.920286, 2.785934, 45.342076], [0.0, 0.0, 23.988155], [0.0, 0.0, 31.753217], [0.0, 0.0, 39.518279], [2.786, 2.786, 23.988155], [2.786, 2.786, 31.753217], [2.786, 2.786, 39.518279], [2.786, 2.786, -0.0], [0.0, 0.0, 27.870686], [0.0, 0.0, 35.635748], [0.0, 0.0, 43.40081], [2.786, 2.786, 27.870686], [2.786, 2.786, 35.635748], [2.786, 2.786, 43.40081], [2.785468, 5.571812, 25.929421], [2.785468, 5.571812, 33.694483], [2.785468, 5.571812, 41.459545], [0.000532, 2.785812, 25.929421], [0.000532, 2.785812, 33.694483], [0.000532, 2.785812, 41.459545], [2.786532, 0.000188, 22.04689], [2.786532, 0.000188, 29.811952], [2.786532, 0.000188, 37.577014], [2.786532, 0.000188, 45.342076], [5.571468, 2.786188, 29.811952], [5.571468, 2.786188, 37.577014], [5.571468, 2.786188, 45.342076]]}, "structure_after_relaxing_A": {"symbols": ["O", "O", "O", "O", "O", "O", "O", "O", "O", "O", "O", "O", "O", "O", "O", "O", "O", "O", "O", "O", "O", "O", "O", "O", "O", "O", "O", "O", "O", "O", "O", "O", "O", "Ta", "Ta", "Ta", "Ta", "Ta", "Ta", "Ta", "Ta", "Ta", "Ta", "Ta", "K", "K", "K", "K", "K", "K", "K", "K", "K", "K", "K", "O", "O", "O", "O", "O", "O", "O", "O", "O", "O", "O", "O", "O", "O", "O", "O", "O", "O", "O", "O", "O", "O", "O", "O", "O", "O", "O", "O", "O", "O", "O", "O", "O", "O", "O", "O", "O", "O", "O", "Ti", "Ti", "Ti", "Ti", "Ti", "Ti", "Ti", "Ti", "Ti", "Ti", "Ti", "Ti", "Ti", "Sr", "Sr", "Sr", "Sr", "Sr", "Sr", "Sr", "Sr", "Sr", "Sr", "Sr", "Sr", "Sr"], "cell": [[5.572, 0.0, 0.0], [0.0, 5.572, 0.0], [0.0, 0.0, 47.283342]], "positions": [[1.398765, 1.398037, 47.193546], [1.392053, 1.393936, 8.016425], [1.392828, 1.392968, 16.029849], [4.178053, 1.392064, 8.017677], [4.179636, 1.393737, 16.035538], [1.399815, 4.1741, 47.193512], [1.393947, 4.179936, 8.016425], [1.3922, 4.178327, 16.029804], [4.179947, 4.178064, 8.017677], [4.178985, 4.178834, 16.035526], [0.018845, -0.000338, 2.015777], [0.000678, 0.000181, 10.021314], [0.007898, -5.2e-05, 18.033283], [2.770696, 2.785669, 2.004504], [2.785322, 2.786181, 10.021314], [2.776654, 2.785999, 18.033281], [1.393648, 1.389375, 4.015818], [1.392053, 1.393936, 12.026202], [1.411202, 1.374737, 20.073306], [4.183306, 1.392486, 4.003533], [4.178053, 1.392064, 12.024951], [4.162223, 1.376229, 20.044872], [1.39035, 4.178888, 4.015811], [1.393947, 4.179936, 12.026202], [1.411794, 4.197839, 20.073437], [4.180055, 4.182311, 4.003539], [4.179947, 4.178064, 12.024951], [4.16283, 4.195144, 20.044876], [5.569131, 5.571892, 6.016621], [5.571322, 5.571819, 14.029839], [2.78939, 2.785899, 6.014655], [2.786678, 2.785819, 14.029839], [2.8118, 2.785937, 22.003217], [-2.2e-05, -0.000611, 0.056832], [0.0, 0.0, 8.017051], [0.000626, -1.4e-05, 16.032135], [2.786, 2.786, 8.017051], [2.785456, 2.78599, 16.032213], [0.001403, -0.000227, 4.036036], [0.0, 0.0, 12.025577], [-0.000572, 1e-05, 20.047634], [2.785321, 2.785773, 3.988115], [2.786, 2.786, 12.025577], [2.788592, 2.786005, 20.047842], [2.787998, 5.571632, 1.988393], [2.785961, 5.571927, 10.021314], [2.786401, 5.571981, 18.023444], [0.000621, 2.785584, 1.988395], [3.9e-05, 2.785927, 10.021314], [-8.7e-05, 2.785976, 18.034922], [2.786709, -0.000123, 6.013915], [2.786039, 7.3e-05, 14.029839], [5.572049, 2.785861, 6.013912], [5.571961, 2.786073, 14.029839], [5.573351, 2.785981, 22.110787], [1.419472, 1.366554, 23.986044], [1.392455, 1.393543, 31.659574], [1.38997, 1.393259, 39.431469], [4.159418, 1.3736, 24.060131], [4.178455, 1.392457, 31.846861], [4.179334, 1.389443, 39.600133], [4.173348, 1.398321, -0.03063], [1.419073, 4.205026, 23.98603], [1.393545, 4.179543, 31.659574], [1.393925, 4.182454, 39.431476], [4.158993, 4.198828, 24.059981], [4.179545, 4.178457, 31.846861], [4.183158, 4.178635, 39.600102], [4.174518, 4.171588, -0.030612], [0.077827, -0.000115, 25.937184], [0.134286, 6.6e-05, 33.694483], [0.108124, -0.000329, 41.455575], [2.705313, 2.786034, 25.937018], [2.651714, 2.786066, 33.694483], [2.680652, 2.785711, 41.452974], [1.394237, 1.392869, 27.948582], [1.392455, 1.393543, 35.729392], [1.394391, 1.389403, 43.454178], [4.181085, 1.394002, 27.806819], [4.178455, 1.392457, 35.542105], [4.183613, 1.391725, 43.333686], [1.394388, 4.179187, 27.948713], [1.393545, 4.179543, 35.729392], [1.391844, 4.179018, 43.454164], [4.181263, 4.177793, 27.806919], [4.179545, 4.178457, 35.542105], [4.181597, 4.181126, 43.33364], [5.536138, 5.572046, 22.003072], [5.450603, 5.57203, 29.815749], [5.437714, 5.571934, 37.577014], [5.507049, 5.571553, 45.3333], [2.907369, 2.785928, 29.815622], [2.920286, 2.785934, 37.577014], [2.853077, 2.785544, 45.337213], [0.017066, 1e-06, 24.015472], [0.0, 0.0, 31.753217], [-0.002086, -0.000191, 39.503902], [2.789783, 2.786013, 24.016235], [2.786, 2.786, 31.753217], [2.789848, 2.785837, 39.527265], [2.794827, 2.785367, 0.062389], [-0.007145, 6.4e-05, 27.879822], [0.0, 0.0, 35.635748], [0.005704, -0.000676, 43.368875], [2.788989, 2.786053, 27.880262], [2.786, 2.786, 35.635748], [2.782446, 2.785344, 43.42471], [2.784823, 5.571989, 25.939299], [2.785468, 5.571812, 33.694483], [2.786612, 5.571508, 41.45362], [0.001205, 2.786014, 25.909584], [0.000532, 2.785812, 33.694483], [0.003162, 2.785455, 41.453382], [2.795104, 8e-06, 22.17026], [2.785187, 7.6e-05, 29.813621], [2.786532, 0.000188, 37.577014], [2.790786, -0.000755, 45.317732], [5.572503, 2.786075, 29.809665], [5.571468, 2.786188, 37.577014], [5.568897, 2.785156, 45.317584]]}}, "run_times": ["r²SCAN relaxation of a strained layer in the DFT code, 4 runs (20 atoms): 21 to 63 s each on 16 vCPUs (AMD EPYC, Intel Xeon).", "r²SCAN bands and permittivity of a strained layer in the DFT code, 2 runs (20 atoms): 48 to 51 s each on 16 vCPUs (AMD EPYC).", "r²SCAN, HSE06, dielectric-dependent hybrid and spin–orbit levels of a strained layer in the DFT code, 2 runs (20 atoms): 135 to 147 s each on 16 vCPUs (AMD EPYC, Intel Xeon).", "r²SCAN relaxation of the superlattice (120 atoms): 198 s on 16 vCPUs (AMD EPYC)."]}